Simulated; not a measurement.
{"formula": "TlSrPS4", "space_group": "Pnma", "property": "orbital make-up of the electronic states", "method": {"name": "r²SCAN+rVV10, with Löwdin's projections of the states", "program": "our DFT code", "known_error": "In our tests on 61 crystals, our DFT code and VASP agreed within 0.05 eV on a centre and 1 point on a share nine times in ten, but another choice of orbitals often changes a share by 10 to 60% of itself, and typically moves a centre by 0.1 eV, or by 0.3 for an early metal's d and 0.7 for a metal's p."}, "notes": ["Our DFT code projects the states on free atoms' orbitals, made orthogonal by Löwdin's method, and our own script averages over energy, so counts and shares are approximate.", "A shell's centre is the mean energy of the middle 80% of its filled states, over all its element's atoms, and its marks are the means around their 10% and 90% points. Its count includes its share of the bonds, so a formally empty shell has one too.", "Energies are from the valence-band top, and states are counted down to −17 eV. A shell may have gaps between its marks, so its centre is a mean and needn't be a level. Weight in a distant band can pull a mark far out, and the centre too.", "The shares of the highest filled and the lowest empty state are means over any states that are degenerate with them. Those within 0.3 eV can differ, since a flatter band nearby can outweigh that state.", "The rest of the states lies in shells that aren't named, such as most elements' outer s, or in no orbital, as between the atoms. Most metals' empty p shells aren't projected on, so their neighbours' counts and shares take in part of that weight.", "The empty d shell of Sr is projected on for the shares, and not for the counts.", "The d shell of Sr is wide enough to take in part of the neighbours' states, so its weight in the filled states can be too high.", "These states are calculated without spin–orbit coupling, which would split Tl 6p.", "The remaining notes are on the crystal's structure and ground state.", "The gap in r²SCAN+rVV10 is typically 20 to 30% too narrow, by our tests.", "With spin–orbit coupling a gap in r²SCAN+rVV10 is usually too narrow, so it needn't be nearer the real one than the gap without."], "structure": {"cell": {"a": 12.415, "b": 6.585, "c": 8.667}, "sites": [["Tl", "4c", 0.1057, 0.25, 0.1256], ["Sr", "4c", 0.1373, 0.25, 0.6094], ["P", "4c", 0.3486, 0.25, 0.8754], ["S", "4c", 0.432, 0.25, 0.0786], ["S", "4c", 0.4452, 0.25, 0.6853], ["S", "8d", 0.2489, 0.0019, 0.8655]], "relaxed_in": "r²SCAN+rVV10", "starting_structure": "a measured one from the Crystallography Open Database"}, "values": {"filled_shells": {"Tl 6s": {"electrons_per_atom": 1.9, "centre_eV": -3.7, "lower_mark_eV": -5.4, "upper_mark_eV": -0.6}, "Tl 6p": {"electrons_per_atom": 0.9, "centre_eV": null, "lower_mark_eV": null, "upper_mark_eV": -0.7}, "P 3p": {"electrons_per_atom": 2.8, "centre_eV": null, "lower_mark_eV": null, "upper_mark_eV": -4.1}, "S 3p": {"electrons_per_atom": 4.7, "centre_eV": -2.05, "lower_mark_eV": -5.5, "upper_mark_eV": -0.4}}, "shares_within_0.3_eV_of_the_valence_band_top_percent": {"S 3p": 86, "Tl 6s": 8, "Tl 6p": 2, "Sr 4d": 2, "the rest": 2}, "shares_within_0.3_eV_of_the_conduction_band_bottom_percent": {"Tl 6p": 44, "S 3p": 21, "Sr 4d": 4, "P 3p": 3, "Tl 6s": 1, "the rest": 27}, "shares_of_the_highest_filled_state_percent": {"S 3p": 98, "Sr 4d": 1, "the rest": 1}, "shares_of_the_lowest_empty_state_percent": {"Tl 6p": 47, "S 3p": 19, "Sr 4d": 3, "P 3p": 3, "Tl 6s": 1, "the rest": 27}}, "ground_state": {"method": "r²SCAN+rVV10", "program": "our DFT code", "energy_above_hull_meV_per_atom": 0, "magnetic_order": "none"}, "notes_on_the_results": {"notes": ["Part of Tl 6p lies far down, among the s bands, which pull its lower mark down to −13.5 eV, and can pull its centre too, which comes out at −4.02 eV, so neither is given as a value.", "Part of P 3p lies far down, among the s bands, which pull its lower mark down to −12.5 eV, and can pull its centre too, which comes out at −7.53 eV, so neither is given as a value."]}, "run_times": {"this_property": ["Our DFT code, r²SCAN+rVV10 single point with density of states, 2 runs (28 atoms, 36 k-points, 315-point k-mesh for the density of states): 48 to 52 s each on 16 vCPUs (AMD EPYC).", "Of these, the runs added for the analysis of the shells (methods run: r²SCAN+rVV10) used 13 vCPU-minutes.", "Of these, the runs added for the analysis of the band edges (methods run: r²SCAN+rVV10) used 14 vCPU-minutes.", "A calculation may also rest on runs that weren't added for it."]}}